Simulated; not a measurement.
{"formula": "Rb3CaV2O8", "space_group": "C2/m", "property": "effective masses", "method": {"name": "r²SCAN without spin–orbit coupling or phonons, as the bare bands' conductivity masses, averaged over each edge's carriers at 300 K", "program": "The DFT code and BoltzTraP2 26.3.1"}, "notes": ["A carrier's mass is the harmonic mean over directions.", "The distance to the next band is the least at one k-point, among the states within 0.1 eV of the edge.", "The moments are held in their order, which a real crystal may have lost at 300 K. Another order, even of nearly the same energy, can halve or double a heavy mass.", "Values are capped at 50 mₑ. A heavier mass is only rough, and the interpolation's noise can make it far too light.", "The remaining notes are on the crystal's structure and ground state.", "Where the moments lie on non-metals, the gap in r²SCAN can be far narrower than a hybrid functional's.", "r²SCAN can choose the wrong magnetic order, or give one to a crystal that really has none."], "caution": "Some of these results are doubtful; see the notes after them.", "structure": {"cell": {"a": 10.422, "b": 6.006, "c": 7.77, "beta": 97.32}, "sites": [["Rb", "2a", 0, 0, 0], ["Rb", "4i", 0.3252, 0, 0.3175], ["Ca", "2c", 0, 0, 0.5], ["V", "4i", 0.3528, 0, 0.7579], ["O", "4i", 0.1892, 0, 0.7077], ["O", "4i", 0.3887, 0, 0.9837], ["O", "8j", 0.0858, 0.2683, 0.3287]], "relaxed_in": "r²SCAN", "starting_structure": "a calculated one from the Alexandria database"}, "values": {"electron_mass_mₑ": 27, "electron_masses_by_direction_mₑ": {"at 20° from [101]": 12, "along b": 40, "at 3° from [10−1]": "over 50"}, "electron_density_of_states_mass_mₑ": 10, "effective_density_of_conduction_states_at_300_K_per_cm3": 8.3e+20, "distance_to_the_next_conduction_band_of_its_spin_eV": 2.83, "hole_mass_mₑ": 7.1, "hole_masses_by_direction_mₑ": {"along b": 4.9, "at 2° from a": 5.9, "at 2° from the normal to the ab plane": 20}, "hole_density_of_states_mass_mₑ": 9.1, "effective_density_of_valence_states_at_300_K_per_cm3": 6.9e+20, "distance_to_the_next_valence_band_of_its_spin_eV": 0.0}, "ground_state": {"method": "r²SCAN", "program": "dft", "energy_above_hull_meV_per_atom": 42, "magnetic_order": "antiferromagnetic", "kind_of_order_is_decided_in_this_method": false}, "notes_on_the_results": {"notes": ["Electrons: 12.5 mₑ at 20° from [101], 39.7 along b and 140 at 3° from [10−1], with a harmonic mean of 26.7. Their density-of-states mass, with all bands and valleys, is 10.3 mₑ. At the edge's own wavevector, the next band of its spin lies 2.98 eV higher. Among the states within 0.1 eV of the edge, that vertical distance falls to about 2.83 eV.", "The gap of these bands, 1.34 eV, is well under HSE06's, 2.30, so their edges may be other states than the real ones, or have other shapes.", "The magnetic cell is twice as large as the crystal's primitive cell. That folds the bands, so the next band can be the same one, brought from another wavevector.", "The remaining notes are on the crystal's structure and ground state.", "The crystal's relaxation began in space group P-3m1 with 14 atoms in the primitive cell, and didn't keep that symmetry.", "The magnetic order is undecided, since the lowest states are too close to rank with confidence.", "The gap depends on the order: in r²SCAN and on the same k-points, another state, with a net moment of 1.0 μB per formula unit, has a gap that is 0.16 eV narrower.", "Against the structure on which the magnetic orders were first compared, the lowest one's relaxation strains the crystal by up to 7.5% and shifts atoms by up to 0.59 Å."], "on_the_method": {"known_error": "We have no test on magnets or on bands as narrow as its electrons' and holes', whose masses depend strongly on the functional, and whose real carriers often hop as small polarons."}}, "run_times": {"this_property": ["r²SCAN single point with band energies, 6 runs (28 atoms, 72 k-points, spin-polarised): from 16 s (bands at 1 k-point) to 2.4 min (bands at 320 k-points) on 16 vCPUs (Intel Xeon), summing to 7.8 min.", "BoltzTraP2, band interpolation and Boltzmann transport (28 atoms, 22 bands, 313 irreducible k-points): 7 s on 4 vCPUs (Intel Xeon).", "Together these used 2.1 vCPU-hours."]}}